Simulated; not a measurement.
{"formula": "BaAu7Ge2", "space_group": "Cmmm", "property": "Bader charges", "method": {"name": "r²SCAN, with Bader's analysis of the density", "program": "our DFT code", "known_error": "In our tests on over 100 crystals, our DFT code's and VASP's mean charges of an element differed by 0.01 e in the median, and by about 0.3 e at most, in perchlorates, where our DFT code's match a calculation with all the electrons."}, "notes": ["Sites are numbered by element in the order of the structure's list, and are given only where an element's atoms differ by 0.05 e or more.", "A Bader charge is not an oxidation state: in a salt it's usually smaller, and in an alloy it also counts how the atoms share the space.", "Our own script averages the atoms' charges, and gives any maximum of the density on a bond between two like atoms of a non-metal or metalloid to those atoms.", "Electrons between the atoms, as in an electride, count as an atom's unless the density has a maximum there.", "The values leave out spin–orbit coupling."], "structure": {"cell": {"a": 9.176, "b": 10.934, "c": 4.599}, "sites": [["Ba", "2a", 0, 0, 0], ["Au", "2c", 0.5, 0, 0.5], ["Au", "4i", 0, 0.3462, 0], ["Au", "8q", 0.2308, 0.1232, 0.5], ["Ge", "4j", 0, 0.249, 0.5]], "relaxed_in": "r²SCAN", "starting_structure": "a calculated one from the Alexandria database"}, "values": {"mean_charges_e": {"Ba": 1.43, "Au": -0.34, "Ge": 0.47}, "charges_of_unlike_sites_e": {"Au1": -0.23, "Au2": -0.32, "Au3": -0.38}, "mean_basin_volumes_Å3": {"Ba": 25.9, "Au": 24.9, "Ge": 15.1}}, "ground_state": {"method": "r²SCAN", "program": "our DFT code", "energy_above_hull_meV_per_atom": 70, "magnetic_order": "none"}, "run_times": {"this_property": ["Our DFT code, r²SCAN single point with Bader charges (10 atoms, 384 k-points): 33 s on 4 vCPUs (AMD EPYC)."]}}